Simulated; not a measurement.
{"material": "amorphous Sb₃₂Si₃₂Te₃₆", "family": "selector and phase-change alloys", "design": {"base": "Te", "second": "Sb", "second_percent": 32, "third": "Si", "third_percent": 32, "fourth": null, "fourth_percent": 0}, "nominal_atomic_percent": {"Sb": 32.0, "Si": 32.0, "Te": 36.0}, "method": "One cell of this glass, which learned potentials quenched from the melt and DFT then relaxed. One cell's values scatter about the glass's. The melts were cooled under a load, which was chosen to bring six trial glasses near their measured densities. So fast a quench leaves more disorder than a real glass has, and the composition may really crystallise or unmix. VASP then calculated the cells in r²SCAN+rVV10 at one k-point, without spin. A cell counts as relaxed if no force is over 0.15 eV/Å. A learned potential proposes how the ions follow a strain or a field, and directions in which it slides are pinned. That can leave one cell's modulus a fifth too high. The moduli are Voigt's averages, an upper bound. Neighbours are counted within 0.4 Å of the sum of their covalent radii but not across four-membered rings, and their means are over the atoms. The mean bond length averages each kind of bond's median. The formation energy is from the elements' crystals and molecules, whose runs had their own cutoff and k-meshes, with no correction. The electrons' responses are plain r²SCAN's. The spectrum is of independent electrons on a finer mesh, with the empty bands raised by HSE06's shift. Tauc's line is fitted where α is 100,000 to 400,000 per cm. The index is at 1550 nm, from that spectrum alone. The index leaves out the defects' absorption, below the Tauc gap or under 0.25 eV in r²SCAN. A nearly gapless cell's index can be a fifth from the others'.", "check_against_measurements": {"summary": "Against measurements on chalcogenide films and glasses, this method's mean error, and its root-mean-square error in a change, were: density 3% low and 4% (32 cases, and 1 with no value); Young's modulus 14% low and 20% (32 cases); index 7% high and 11% (18 cases); dielectric constant κ 4% high and 24% (8 cases, and 2 with no value); Tauc gap 22% low and 29% (27 cases). Over amorphous materials of all sorts, they were 1% high and 2% for 50 bond lengths, and 1% high and 13% for 53 coordination numbers. Between like materials the Tauc gap did no better than predicting no change. There were too few cases to judge dielectric constant κ. No formation energy or thermal conductivity was compared.", "properties": {"density": {"bar": "met", "least_change_taken_as_resolved": "10%"}, "Young's modulus": {"bar": "missed, with an error in a change of 20%, against a bar of 13% and 44% for predicting no change", "least_change_taken_as_resolved": "22%"}, "refractive index": {"bar": "missed, with an error in a change of 11%, against a bar of 3.5% and 22% for predicting no change", "least_change_taken_as_resolved": "13%"}, "mean bond length": {"bar": "missed, with an error in a change of 2.7% among films, against a bar of 2% and 22% for predicting no change", "least_change_taken_as_resolved": "4%"}, "mean coordination number": {"bar": "missed, with an error in a change of 13% (15% among films), against a bar of 10% and 69% for predicting no change", "least_change_taken_as_resolved": "17%"}}, "failed": {"Tauc gap, between like materials": "an error in a change of 29%, against a bar of 9% and 24% for predicting no change"}}, "atoms_in_the_cell": {"Sb": 32, "Si": 32, "Te": 36}, "density_g_per_cm3": 4.93, "youngs_modulus_gpa": 28.096, "mean_coordination": 2.98, "mean_bond_length_angstrom": 2.638, "formation_energy_ev_per_atom": 0.071, "refractive_index": 4.274, "tauc_gap_ev": 0.781, "bulk_modulus_gpa": 18.43, "shear_modulus_gpa": 11.275, "hse06_gap_between_levels_at_gamma_ev": 0.715, "failures": ["It gave no response to a field. The electrons didn't reach self-consistency."], "structure_from_the_learned_potential": {"cubic_cell_side_angstrom": 14.614, "positions_angstrom": {"Sb": [[8.076, 11.383, 1.383], [13.529, 6.831, 12.121], [1.25, 3.352, 12.955], [7.411, 1.068, 9.755], [5.158, 5.122, 3.451], [8.709, 2.41, 4.118], [0.507, 11.708, 1.266], [2.479, 8.953, 2.778], [3.222, 7.0, 4.728], [14.381, 5.001, 0.258], [4.944, 6.472, 7.711], [11.091, 9.848, 5.882], [8.407, 10.856, 5.428], [1.542, 10.951, 5.674], [14.067, 0.677, 5.913], [3.894, 1.304, 11.273], [5.292, 10.19, 7.001], [14.522, 6.693, 5.699], [10.105, 9.356, 2.189], [11.566, 6.592, 5.776], [2.828, 4.326, 8.241], [7.981, 12.988, 7.304], [7.586, 5.275, 7.218], [3.362, 7.111, 0.415], [1.827, 11.707, 13.268], [4.864, 5.558, 12.944], [2.721, 8.904, 7.43], [10.942, 7.953, 12.855], [4.166, 11.986, 5.0], [12.198, 11.926, 7.551], [12.297, 10.783, 3.462], [11.302, 6.591, 8.655]], "Si": [[11.637, 9.582, 0.143], [3.697, 8.381, 11.188], [1.102, 4.007, 2.358], [11.942, 14.541, 2.05], [5.567, 7.131, 1.798], [9.5, 12.774, 14.352], [0.492, 1.748, 1.972], [9.924, 12.165, 8.768], [8.571, 12.992, 12.24], [13.902, 9.449, 0.705], [13.166, 2.809, 4.719], [11.575, 11.804, 14.029], [11.533, 9.753, 11.053], [3.204, 4.797, 1.76], [9.546, 10.208, 9.938], [13.084, 13.204, 0.483], [2.959, 14.007, 8.399], [10.876, 2.555, 13.969], [5.48, 8.231, 5.279], [12.034, 11.957, 11.746], [11.809, 13.852, 5.822], [12.223, 1.587, 12.346], [12.185, 3.678, 0.956], [10.343, 13.334, 10.735], [11.169, 13.084, 3.719], [12.854, 2.059, 2.499], [0.377, 4.328, 4.595], [11.141, 0.873, 10.413], [8.893, 12.554, 3.536], [0.894, 1.161, 14.312], [8.745, 5.04, 0.797], [13.693, 0.045, 13.382]], "Te": [[5.66, 3.232, 9.917], [3.989, 3.287, 14.471], [13.386, 3.548, 11.324], [6.721, 2.839, 6.09], [7.104, 0.409, 12.524], [9.743, 0.509, 6.591], [2.274, 10.068, 10.012], [2.422, 3.212, 5.637], [7.739, 7.009, 4.975], [4.217, 14.481, 6.304], [9.638, 2.803, 9.839], [0.524, 8.835, 13.224], [11.307, 3.689, 6.149], [4.528, 9.456, 13.277], [7.679, 10.67, 11.637], [13.199, 8.594, 9.497], [7.158, 14.46, 3.818], [5.866, 7.726, 10.091], [9.007, 8.262, 8.452], [0.99, 14.475, 3.576], [0.338, 5.662, 8.299], [2.548, 6.086, 11.366], [12.998, 0.406, 8.873], [7.591, 7.211, 0.252], [0.959, 12.577, 7.912], [9.77, 0.579, 0.765], [1.739, 1.37, 9.437], [14.409, 13.03, 11.525], [14.409, 7.763, 2.506], [4.552, 13.358, 10.253], [10.876, 5.561, 2.041], [7.195, 3.335, 1.806], [2.917, 14.292, 14.039], [5.84, 14.159, 1.482], [9.181, 4.143, 13.077], [5.673, 9.41, 2.927]]}}, "structure_relaxed_by_dft": {"cubic_cell_side_angstrom": 14.678, "positions_angstrom": {"Sb": [[8.171, 11.476, 1.342], [13.643, 6.898, 12.087], [1.18, 3.457, 13.015], [7.403, 1.083, 9.736], [5.103, 5.138, 3.499], [8.708, 2.421, 4.125], [0.5, 11.793, 1.231], [2.393, 9.116, 3.032], [3.233, 6.978, 4.806], [14.329, 5.033, 0.278], [4.92, 6.492, 7.784], [11.112, 9.911, 5.836], [8.415, 10.93, 5.413], [1.549, 10.879, 5.569], [14.218, 0.648, 5.93], [4.057, 1.225, 11.495], [5.256, 10.196, 7.029], [14.638, 6.611, 5.753], [10.17, 9.456, 2.159], [11.658, 6.528, 5.738], [2.834, 4.249, 8.317], [8.051, 13.074, 7.309], [7.557, 5.251, 7.313], [3.274, 7.175, 0.451], [1.779, 11.84, 13.274], [4.81, 5.72, 13.104], [2.712, 8.883, 7.437], [11.046, 8.025, 12.815], [4.125, 12.056, 5.046], [12.261, 11.944, 7.53], [12.371, 10.89, 3.449], [11.338, 6.649, 8.636]], "Si": [[11.702, 9.636, 0.081], [3.856, 8.438, 11.185], [1.078, 4.057, 2.331], [11.971, 14.6, 2.049], [5.507, 7.185, 1.829], [9.608, 12.863, 14.365], [0.481, 1.792, 1.951], [10.007, 12.232, 8.765], [8.674, 13.052, 12.246], [13.963, 9.506, 0.672], [13.23, 2.756, 4.727], [11.677, 11.867, 14.047], [11.665, 9.808, 11.014], [3.186, 4.856, 1.762], [9.653, 10.263, 9.922], [13.141, 13.287, 0.473], [2.882, 14.016, 8.619], [10.857, 2.543, 14.031], [5.512, 8.262, 5.295], [12.15, 12.018, 11.762], [11.921, 13.922, 5.836], [12.231, 1.598, 12.423], [12.176, 3.647, 0.974], [10.45, 13.378, 10.743], [11.22, 13.173, 3.739], [12.9, 2.038, 2.495], [0.383, 4.274, 4.589], [11.222, 0.858, 10.454], [8.94, 12.66, 3.531], [0.866, 1.238, 14.349], [8.674, 5.007, 0.822], [13.737, 0.084, 13.447]], "Te": [[5.667, 3.242, 9.938], [3.956, 3.343, 14.508], [13.366, 3.583, 11.41], [6.752, 2.798, 6.164], [7.223, 0.41, 12.54], [9.845, 0.517, 6.595], [2.409, 10.139, 9.988], [2.423, 3.151, 5.645], [7.767, 6.961, 5.049], [4.165, 14.496, 6.51], [9.675, 2.758, 9.868], [0.531, 8.918, 13.242], [11.397, 3.664, 6.197], [4.604, 9.538, 13.291], [7.869, 10.66, 11.728], [13.323, 8.588, 9.46], [7.139, 14.531, 3.893], [6.026, 7.736, 10.088], [9.114, 8.404, 8.317], [1.109, 14.618, 3.547], [0.205, 5.372, 8.275], [2.618, 6.166, 11.29], [13.113, 0.415, 8.927], [7.545, 7.214, 0.279], [0.954, 12.579, 8.047], [9.774, 0.567, 0.788], [1.792, 1.365, 9.797], [14.467, 13.237, 11.504], [14.429, 7.897, 2.583], [4.565, 13.329, 10.409], [10.795, 5.457, 2.129], [7.147, 3.268, 1.823], [2.877, 14.373, 14.158], [5.879, 14.334, 1.517], [9.151, 4.149, 13.151], [5.702, 9.479, 2.993]]}}, "run_times": ["melt and quench on a learned NEP in LAMMPS, and an anneal on PET-MAD-S 1.6, 6 runs (100 atoms): 1,237 to 1,285 s each on 4 vCPUs (AMD EPYC).", "r²SCAN+rVV10 relaxation in VASP, 6 runs (100 atoms): 309 to 907 s each on 16 vCPUs (AMD EPYC, Intel Xeon).", "r²SCAN response to a field in VASP, with no result, 3 runs: 92 to 5,243 s each on 16 vCPUs (AMD EPYC, Intel Xeon).", "r²SCAN+rVV10 elastic constants in VASP, 6 runs (100 atoms): 659 to 1,701 s each on 16 vCPUs (AMD EPYC, Intel Xeon).", "HSE06 levels in VASP, 4 runs (100 atoms): 146 to 240 s each on 16 vCPUs (AMD EPYC).", "r²SCAN optical spectrum in VASP, 4 runs (100 atoms): 444 to 999 s each on 16 vCPUs (AMD EPYC, Intel Xeon).", "r²SCAN response to a field in VASP (100 atoms): 1,749 s on 16 vCPUs (Intel Xeon).", "r²SCAN+rVV10 force constants in VASP (100 atoms): 780 s on 16 vCPUs (AMD EPYC)."]}